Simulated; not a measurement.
{"series": "Ions by the loss of Me from MMePh, in the gas", "what_changes": "the central atom, M", "about": "These values are gathered from the members' own records, and the series may have further members that aren't given here. A pair of members is compared in the methods that have both. The methods disagree on it if two put it in opposite orders, each by more than any stated margin, and it's otherwise too close to tell if one is within that margin. Signs are counted likewise. A percentage is null where the mean size is within the margin. Agreement between methods doesn't show that they're right.", "quantities": [{"quantity": "the threshold at 0 K of dissociative attachment, with the electron on what is lost, in eV", "methods_and_checks": ["A threshold is the least energy that an electron has to bring for the parts at rest, with no barrier or resonance calculated, and a negative one means that the step gives out energy. Single points in PySCF, in a triple-zeta basis with diffuse functions (quadruple zeta for CCSD(T)), on ωB97X-D3(BJ) structures, with a shared spin–orbit shift and, unless the value is vertical, zero-point energy. A member may never have been made. Each ion has the lowest form that any start reached. Other isomers weren't searched for, and may lie lower. Thresholds of attachment aren't checked against measurements."], "members": [{"member": "e⁻ + ZnMePh → ZnPh + CH3⁻", "ωB97M-V": 3.13, "PBE0-D3(BJ)": 3.12, "r²SCAN-D4": 3.06, "B2GP-PLYP-D3(BJ)": 3.13, "CCSD(T)": 3.17}, {"member": "e⁻ + AlMePh → AlPh + CH3⁻", "ωB97M-V": 1.72, "PBE0-D3(BJ)": 2.05, "r²SCAN-D4": 2.15, "B2GP-PLYP-D3(BJ)": 1.89, "CCSD(T)": 1.79}, {"member": "e⁻ + GaMePh → GaPh + CH3⁻", "ωB97M-V": 1.31, "PBE0-D3(BJ)": 1.51, "r²SCAN-D4": 1.56, "B2GP-PLYP-D3(BJ)": 1.41, "CCSD(T)": 1.33}, {"member": "e⁻ + InMePh → InPh + CH3⁻", "ωB97M-V": 1.04, "PBE0-D3(BJ)": 1.15, "r²SCAN-D4": 1.18, "B2GP-PLYP-D3(BJ)": 0.99, "CCSD(T)": 0.97}, {"member": "e⁻ + SeMePh → SePh + CH3⁻", "ωB97M-V": 2.42, "PBE0-D3(BJ)": 2.54, "r²SCAN-D4": 2.44, "B2GP-PLYP-D3(BJ)": 2.53, "CCSD(T)": 2.47}, {"member": "e⁻ + TeMePh → TePh + CH3⁻", "ωB97M-V": 2.07, "PBE0-D3(BJ)": 2.21, "r²SCAN-D4": 2.1, "B2GP-PLYP-D3(BJ)": 2.16, "CCSD(T)": 2.1}], "agreement": {"margin": 0.05, "all methods": {"on_each_member's_sign": {"agree": 6, "disagree": 0}, "on_each_pair's_order": {"agree": 14, "disagree": 0, "too_close_to_tell": 1}}, "PBE0-D3(BJ) against ωB97M-V": {"on_each_member's_sign": {"agree": 6, "disagree": 0}, "on_each_pair's_order": {"agree": 15, "disagree": 0}, "mean_difference": 0.148, "mean_absolute_difference_as_percent_of_the_mean_size": 7.8, "mean_absolute_difference_in_changes_between_members_as_percent_of_their_mean_size": 14.1}, "r²SCAN-D4 against ωB97M-V": {"on_each_member's_sign": {"agree": 6, "disagree": 0}, "on_each_pair's_order": {"agree": 14, "disagree": 0, "too_close_to_tell": 1}, "mean_difference": 0.133, "mean_absolute_difference_as_percent_of_the_mean_size": 8.0, "mean_absolute_difference_in_changes_between_members_as_percent_of_their_mean_size": 23.4}, "B2GP-PLYP-D3(BJ) against ωB97M-V": {"on_each_member's_sign": {"agree": 6, "disagree": 0}, "on_each_pair's_order": {"agree": 15, "disagree": 0}, "mean_difference": 0.07, "mean_absolute_difference_as_percent_of_the_mean_size": 4.4, "mean_absolute_difference_in_changes_between_members_as_percent_of_their_mean_size": 10.2}, "CCSD(T) against ωB97M-V": {"on_each_member's_sign": {"agree": 6, "disagree": 0}, "on_each_pair's_order": {"agree": 15, "disagree": 0}, "mean_difference": 0.0233, "mean_absolute_difference_as_percent_of_the_mean_size": 2.4, "mean_absolute_difference_in_changes_between_members_as_percent_of_their_mean_size": 5.7}}}, {"quantity": "the threshold at 0 K of dissociative ionisation, in eV", "methods_and_checks": ["A threshold is the least energy that an electron has to bring for the parts at rest, with no barrier or resonance calculated, and a negative one means that the step gives out energy. Single points in PySCF, in a triple-zeta basis with diffuse functions (quadruple zeta for CCSD(T)), on ωB97X-D3(BJ) structures, with a shared spin–orbit shift and, unless the value is vertical, zero-point energy. A member may never have been made. Each ion has the lowest form that any start reached. Other isomers weren't searched for, and may lie lower. The check that follows covers only the members that are marked as within it. On 16 measured thresholds of dissociative ionisation (of halomethanes, three hydrides and three carbonyls), ωB97M-V is off by a mean of 0.25 eV (2.1%), which passes the limit of 3% that was set beforehand, as do its trends."], "members": [{"member": "e⁻ + ZnMePh → ZnPh⁺ + CH3 + 2 e⁻", "ωB97M-V": 10.28, "PBE0-D3(BJ)": 10.15, "r²SCAN-D4": 10.11, "B2GP-PLYP-D3(BJ)": 10.13, "CCSD(T)": 10.33}, {"member": "e⁻ + AlMePh → AlPh⁺ + CH3 + 2 e⁻", "ωB97M-V": 9.34, "PBE0-D3(BJ)": 9.4, "r²SCAN-D4": 9.33, "B2GP-PLYP-D3(BJ)": 9.34, "CCSD(T)": 9.53}, {"member": "e⁻ + GaMePh → GaPh⁺ + CH3 + 2 e⁻", "ωB97M-V": 9.02, "PBE0-D3(BJ)": 8.94, "r²SCAN-D4": 8.9, "B2GP-PLYP-D3(BJ)": 8.97, "CCSD(T)": 9.13}, {"member": "e⁻ + InMePh → InPh⁺ + CH3 + 2 e⁻", "ωB97M-V": 8.44, "PBE0-D3(BJ)": 8.27, "r²SCAN-D4": 8.18, "B2GP-PLYP-D3(BJ)": 8.25, "CCSD(T)": 8.42}, {"member": "e⁻ + SeMePh → SePh⁺ + CH3 + 2 e⁻", "ωB97M-V": 10.72, "PBE0-D3(BJ)": 10.62, "r²SCAN-D4": 10.42, "B2GP-PLYP-D3(BJ)": 10.67, "CCSD(T)": 10.83}, {"member": "e⁻ + TeMePh → TePh⁺ + CH3 + 2 e⁻", "ωB97M-V": 10.09, "PBE0-D3(BJ)": 9.99, "r²SCAN-D4": 9.79, "B2GP-PLYP-D3(BJ)": 10.0, "CCSD(T)": 10.13}], "agreement": {"margin": 0.05, "all methods": {"on_each_member's_sign": {"agree": 6, "disagree": 0}, "on_each_pair's_order": {"agree": 15, "disagree": 0}}, "PBE0-D3(BJ) against ωB97M-V": {"on_each_member's_sign": {"agree": 6, "disagree": 0}, "on_each_pair's_order": {"agree": 15, "disagree": 0}, "mean_difference": -0.0867, "mean_absolute_difference_as_percent_of_the_mean_size": 1.1, "mean_absolute_difference_in_changes_between_members_as_percent_of_their_mean_size": 8.2}, "r²SCAN-D4 against ωB97M-V": {"on_each_member's_sign": {"agree": 6, "disagree": 0}, "on_each_pair's_order": {"agree": 15, "disagree": 0}, "mean_difference": -0.193, "mean_absolute_difference_as_percent_of_the_mean_size": 2.0, "mean_absolute_difference_in_changes_between_members_as_percent_of_their_mean_size": 13.1}, "B2GP-PLYP-D3(BJ) against ωB97M-V": {"on_each_member's_sign": {"agree": 6, "disagree": 0}, "on_each_pair's_order": {"agree": 15, "disagree": 0}, "mean_difference": -0.0883, "mean_absolute_difference_as_percent_of_the_mean_size": 0.9, "mean_absolute_difference_in_changes_between_members_as_percent_of_their_mean_size": 8.1}, "CCSD(T) against ωB97M-V": {"on_each_member's_sign": {"agree": 6, "disagree": 0}, "on_each_pair's_order": {"agree": 15, "disagree": 0}, "mean_difference": 0.08, "mean_absolute_difference_as_percent_of_the_mean_size": 0.9, "mean_absolute_difference_in_changes_between_members_as_percent_of_their_mean_size": 8.3}}}, {"quantity": "the threshold at 0 K of dissociative attachment, with the electron on what remains, in eV", "methods_and_checks": ["A threshold is the least energy that an electron has to bring for the parts at rest, with no barrier or resonance calculated, and a negative one means that the step gives out energy. Single points in PySCF, in a triple-zeta basis with diffuse functions (quadruple zeta for CCSD(T)), on ωB97X-D3(BJ) structures, with a shared spin–orbit shift and, unless the value is vertical, zero-point energy. A member may never have been made. Each ion has the lowest form that any start reached. Other isomers weren't searched for, and may lie lower. Thresholds of attachment aren't checked against measurements."], "members": [{"member": "e⁻ + ZnMePh → ZnPh⁻ + CH3", "ωB97M-V": 2.0, "PBE0-D3(BJ)": 1.95, "r²SCAN-D4": 1.86, "B2GP-PLYP-D3(BJ)": 1.95, "CCSD(T)": 2.02}, {"member": "e⁻ + AlMePh → AlPh⁻ + CH3", "ωB97M-V": 1.63, "PBE0-D3(BJ)": 1.56, "r²SCAN-D4": 1.46, "B2GP-PLYP-D3(BJ)": 1.64, "CCSD(T)": 1.56}, {"member": "e⁻ + GaMePh → GaPh⁻ + CH3", "ωB97M-V": 1.21, "PBE0-D3(BJ)": 1.13, "r²SCAN-D4": 0.98, "B2GP-PLYP-D3(BJ)": 1.19, "CCSD(T)": 1.16}, {"member": "e⁻ + InMePh → InPh⁻ + CH3", "ωB97M-V": 0.7, "PBE0-D3(BJ)": 0.59, "r²SCAN-D4": 0.45, "B2GP-PLYP-D3(BJ)": 0.58, "CCSD(T)": 0.6}, {"member": "e⁻ + SeMePh → SePh⁻ + CH3", "ωB97M-V": 0.31, "PBE0-D3(BJ)": 0.31, "r²SCAN-D4": 0.11, "B2GP-PLYP-D3(BJ)": 0.24, "CCSD(T)": 0.26}, {"member": "e⁻ + TeMePh → TePh⁻ + CH3", "ωB97M-V": 0.09, "PBE0-D3(BJ)": 0.11, "r²SCAN-D4": -0.08, "B2GP-PLYP-D3(BJ)": 0.06, "CCSD(T)": 0.05}], "agreement": {"margin": 0.05, "all methods": {"on_each_member's_sign": {"agree": 5, "disagree": 1}, "on_each_pair's_order": {"agree": 15, "disagree": 0}}, "PBE0-D3(BJ) against ωB97M-V": {"on_each_member's_sign": {"agree": 6, "disagree": 0}, "on_each_pair's_order": {"agree": 15, "disagree": 0}, "mean_difference": -0.0483, "mean_absolute_difference_as_percent_of_the_mean_size": 5.6, "mean_absolute_difference_in_changes_between_members_as_percent_of_their_mean_size": 6.5}, "r²SCAN-D4 against ωB97M-V": {"on_each_member's_sign": {"agree": 5, "disagree": 1}, "on_each_pair's_order": {"agree": 15, "disagree": 0}, "mean_difference": -0.193, "mean_absolute_difference_as_percent_of_the_mean_size": 19.5, "mean_absolute_difference_in_changes_between_members_as_percent_of_their_mean_size": 5.4}, "B2GP-PLYP-D3(BJ) against ωB97M-V": {"on_each_member's_sign": {"agree": 6, "disagree": 0}, "on_each_pair's_order": {"agree": 15, "disagree": 0}, "mean_difference": -0.0467, "mean_absolute_difference_as_percent_of_the_mean_size": 5.1, "mean_absolute_difference_in_changes_between_members_as_percent_of_their_mean_size": 5.8}, "CCSD(T) against ωB97M-V": {"on_each_member's_sign": {"agree": 5, "disagree": 0, "too_close_to_tell": 1}, "on_each_pair's_order": {"agree": 15, "disagree": 0}, "mean_difference": -0.0483, "mean_absolute_difference_as_percent_of_the_mean_size": 5.6, "mean_absolute_difference_in_changes_between_members_as_percent_of_their_mean_size": 4.9}}}]}